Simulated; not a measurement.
{"formula": "CsErZnSe3", "space_group": "Cmcm", "property": "relaxed structure and ground state", "method": {"name": "PBE", "program": "our DFT code", "in_general": "The crystal is relaxed with density functional theory in our DFT code, a plane-wave PAW code, using PBE, a GGA functional, with spin. DFT starts from a learned potential's guess (PET-MAD or PET-OMat) where that lies near the starting structure, and from the starting structure too where the guess goes far. A few collinear magnetic orders are tried wherever a moment survives, and the relaxation keeps the starting symmetry unless such an order lowers it. All this is at 0 K, for perfectly ordered crystals, without zero-point energy, spin–orbit coupling, a Hubbard U or long-range dispersion forces.", "caveats": ["Holding 4f in the core can leave false steps in formation energy against La and Lu, which keep it in the valence. We haven't measured them in PBE. A frozen 4f shell overstates the lanthanides' contraction. In our r²SCAN tests against measured cells, insulators' volumes were typically 2% too large with Pr or Nd and 1 to 2% too small with Dy to Tm, against 0.5% too large with Y, La or Lu.", "Our PAW files hold the 4f electrons of Er in the core, as those of a trivalent ion, so its 4f moments and levels are left out unless a method treats that shell by name."]}, "notes": ["Er is calculated as trivalent, with its 4f electrons held in the core, so their moment and levels are left out. Its PAW file is pslibrary's, regenerated by Quantum ESPRESSO 7.5's atomic code with an added f projector that was set by agreement with VASP.", "Holding 4f in the core can leave false steps in formation energy against La and Lu, which keep it in the valence. We haven't measured them in PBE. A frozen 4f shell overstates the lanthanides' contraction. In our r²SCAN tests against measured cells, insulators' volumes were typically 2% too large with Pr or Nd and 1 to 2% too small with Dy to Tm, against 0.5% too large with Y, La or Lu."], "values": {"volume_Å3_per_atom": 30.81, "density_g_per_cm3": 5.41, "formation_energy_eV_per_atom": -1.425, "band_gap_eV": 2.16, "least_direct_gap_eV": 2.16, "magnetic_order_without_4f_moments": "none"}, "structure": {"cell": {"a": 4.156, "b": 16.272, "c": 10.934}, "sites": [["Cs", "4c", 0, 0.2559, 0.25], ["Er", "4a", 0, 0, 0], ["Zn", "4c", 0, 0.5373, 0.25], ["Se", "4c", 0, 0.9445, 0.25], ["Se", "8f", 0, 0.3854, 0.5579]], "relaxed_in": "PBE", "starting_structure": "a measured one from the Crystallography Open Database", "before_relaxation": {"space_group": "Cmcm", "cell": {"a": 4.117, "b": 15.816, "c": 10.857}, "sites": [["Cs", "4c", 0, 0.2589, 0.25], ["Er", "4a", 0, 0, 0], ["Zn", "4c", 0, 0.5405, 0.25], ["Se", "4c", 0, 0.9456, 0.25], ["Se", "8f", 0, 0.3819, 0.5566]]}}, "measured": ["Measured at 153 K: a = 4.117 Å, b = 15.816 Å and c = 10.857 Å (Mitchell et al., Inorganic Chemistry, 2002; COD 4317674). The relaxed volume is 4.6% larger. In the measured cell, the relaxed fractional coordinates put every atom within 0.06 Å of its measured place."], "notes_on_the_results": {"notes": ["Relaxed CsErZnSe₃: space group Cmcm, 12 atoms in the primitive cell, 30.81 Å³ per atom, 5.41 g/cm³", "Neighbours: Cs has 8 Se (2 at 3.71, 4 at 3.74 and 2 at 3.97 Å). Er has 6 Se (4 at 2.86 and 2 at 2.88 Å) [ErSe₆ octahedron, angles 87 to 93°]. Zn has 4 Se (2 at 2.45 and 2 at 2.57 Å) [ZnSe₄ tetrahedron, angles 108 to 118°]. Se1 has 2 Zn at 2.57 Å (108° apart), 2 Er at 2.88 Å and 2 Cs at 3.71 Å. Se2 has 1 Zn at 2.45 Å, 2 Er at 2.86 Å and 3 Cs (2 at 3.74 and 1 at 3.97 Å). The shortest Er–Zn distance is 3.49 Å.", "Formation energy: −1.425 eV per atom, from bcc Cs (space group Im-3m), hcp Er (space group P6_3/mmc), hcp Zn (space group P6_3/mmc) and trigonal Se (space group P3_121).", "Magnetism: no moments survive from a start with parallel spins. Er's 4f moment is left out, since its 4f electrons are held in the core.", "Band gap (PBE): 2.16 eV, direct, at Γ."]}, "run_times": {"this_calculation": ["The learned potential PET-OMat, first guess at the structure, which DFT may not use (12 atoms): 10 s on 4 vCPUs (AMD EPYC).", "Our DFT code, PBE single point, 2 runs (12 atoms): 21 s (48 k-points, spin-polarised) and 26 s (120 k-points) on 4 vCPUs (Intel Xeon).", "Our DFT code, PBE relaxation (12 atoms, 48 k-points, 6 steps): 73 s on 4 vCPUs (Intel Xeon).", "Our DFT code, PBE single point with band energies, 2 runs (12 atoms, 48 k-points): 16 s (bands at 4 k-points) and 36 s (bands at 49 k-points) on 4 vCPUs (Intel Xeon).", "Together these used 12 vCPU-minutes."]}}